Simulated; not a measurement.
{"formula": "YNi5", "space_group": "P6/mmm", "property": "magnetic moments under pressure", "method": {"name": "r²SCAN, from cells of slightly less and more volume with the shape and atoms relaxed, at 0 K", "program": "dft", "known_error": "In our tests of r²SCAN on three strongly magnetic metals, the net moment's fall with pressure was within 12% of the measured one in two of them, but three times too small in YFe₂, and in 29 crystals whose d ln m/d ln V was 1 or more, another meta-GGA found no magnetic order in half, and typically differed by a factor of two in the rest."}, "notes": ["The remaining notes are on the crystal's structure and ground state.", "r²SCAN can give a metal moments that are too large, or that the real one lacks, and can choose the wrong order."], "structure": {"cell": {"a": 4.842, "c": 3.913}, "sites": [["Y", "1a", 0, 0, 0], ["Ni", "2c", "1/3", "2/3", 0], ["Ni", "3g", 0.5, 0, 0.5]], "relaxed_in": "r²SCAN", "starting_structure": "a measured one from the Crystallography Open Database"}, "values": {"log_moment_slope_with_log_volume": 1.33, "hydrostatic_bulk_modulus_GPa": 164}, "ground_state": {"method": "r²SCAN", "program": "dft", "energy_above_hull_meV_per_atom": 0, "magnetic_order": "ferromagnetic"}, "notes_on_the_results": {"notes": ["With 2% less and more volume (steps of 0.02 in ln V), and the shape and atoms relaxed, in the same magnetic order, the pressure changes by +3.42 and −3.12 GPa, which is a bulk modulus of 164 GPa. Each 1% of volume changes a by 0.36% and c by 0.28%.", "The integral of the spin density's size, which is 0.47 μB per atom, changes by −2.64% when squeezed and by +2.70% when stretched, so d ln m/d ln V is 1.33. The net moment changes by −0.040 and +0.040 μB per formula unit."]}, "run_times": {"this_property": ["r²SCAN relaxation in a fixed cell, 5 runs (6 atoms, 1,300 k-points, spin-polarised, 1 step): 6 to 10 s each on 16 vCPUs (AMD EPYC), summing to 42 s."]}}